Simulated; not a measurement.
{"formula": "Ca3SnBr8", "space_group": "R-3m", "property": "spin–orbit splittings at the band edges", "method": {"name": "r²SCAN with spin–orbit coupling", "program": "dft", "known_error": "In our tests on 11 semiconductors with no atom heavier than tellurium, r²SCAN's split-off energies were typically 5% under the measured ones (in Carrier and Wei, arXiv:cond-mat/0403409), while its gaps are usually too narrow, and its spin splittings have had only one test against measurement (Sakano et al., arXiv:1205.3005)."}, "notes": ["The bands, and so the gap, were made self-consistent with spin–orbit coupling, with no atom moved.", "The crystal has an inversion, which with time reversal keeps every level twofold, so no band's spins are split.", "Coordinates of k are in the reciprocal axes of the conventional cell.", "The remaining notes are on the crystal's structure and ground state.", "The gap of a halide in r²SCAN+rVV10 is typically 25 to 35% too narrow, by our tests."], "structure": {"cell": {"a": 4.239, "c": 75.363}, "sites": [["Ca", "3a", 0, 0, 0], ["Ca", "6c", 0, 0, 0.0827], ["Sn", "3b", 0, 0, 0.5], ["Br", "6c", 0, 0, 0.1893], ["Br", "6c", 0, 0, 0.2713], ["Br", "6c", 0, 0, 0.3539], ["Br", "6c", 0, 0, 0.4366]], "relaxed_in": "r²SCAN+rVV10", "starting_structure": "a calculated one, made by putting other elements into a structure from the Materials Project or the Crystallography Open Database and relaxing it with the learned potential PET-OMat"}, "values": {"r²SCAN_gap_without_the_coupling_eV": 2.61, "r²SCAN_gap_with_the_coupling_eV": 2.54, "valence_top_at": "near k = (0.33, 0.33, 0)", "conduction_bottom_at": "zone-boundary point k = (0, 0, 1.5)", "valence_spin_splitting_meV": 0, "valence_spin_splitting_coefficient_α_eV_Å": 0, "conduction_spin_splitting_meV": 0, "conduction_spin_splitting_coefficient_α_eV_Å": 0}, "ground_state": {"method": "r²SCAN+rVV10", "program": "dft", "energy_above_hull_meV_per_atom": 14, "magnetic_order": "none"}, "notes_on_the_results": {"notes": ["Without the coupling, neither edge is a threefold level that lies clear of the other bands, so no split-off energy is given."]}, "run_times": {"this_property": ["r²SCAN single point, 2 runs (12 atoms): 11 s (49 k-points) and 16 s (121 k-points) on 4 vCPUs (Intel Xeon).", "r²SCAN single point with band energies, 3 runs (12 atoms, 49 k-points): from 22 s (bands at 23 k-points) to 33 s (bands at 30 k-points) on 4 vCPUs (Intel Xeon), summing to 87 s.", "r²SCAN+SOC single point with band energies (12 atoms, 49 k-points, with a search for the band edges over many further k-points): 26 s on 16 vCPUs (Intel Xeon).", "Together these used 15 vCPU-minutes."]}}